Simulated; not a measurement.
{"formula": "YPS4", "space_group": "P2_1/c", "property": "spin–orbit splittings at the band edges", "method": {"name": "r²SCAN with spin–orbit coupling", "program": "dft", "known_error": "In our tests on 11 semiconductors with no atom heavier than tellurium, r²SCAN's split-off energies were typically 5% under the measured ones (in Carrier and Wei, arXiv:cond-mat/0403409), while its gaps are usually too narrow, and its spin splittings have had only one test against measurement (Sakano et al., arXiv:1205.3005)."}, "notes": ["The bands, and so the gap, were made self-consistent with spin–orbit coupling, with no atom moved.", "The crystal has an inversion, which with time reversal keeps every level twofold, so no band's spins are split.", "The remaining notes are on the crystal's structure and ground state.", "The gap in r²SCAN+rVV10 is typically 20 to 30% too narrow, by our tests."], "caution": "The crystal's structure or ground state is in some doubt; see the notes after the results.", "values": {"r²SCAN_gap_without_the_coupling_eV": 2.48, "r²SCAN_gap_with_the_coupling_eV": 2.48, "valence_top_at": "Γ", "conduction_bottom_at": "Γ", "valence_spin_splitting_meV": 0, "valence_spin_splitting_coefficient_α_eV_Å": 0, "conduction_spin_splitting_meV": 0, "conduction_spin_splitting_coefficient_α_eV_Å": 0}, "structure": {"cell": {"a": 8.265, "b": 6.468, "c": 12.674, "beta": 122.96}, "sites": [["Y", "4e", 0.063, 0.1798, 0.1662], ["P", "4e", 0.205, 0.2274, 0.4668], ["S", "4e", 0.0811, 0.7388, 0.5903], ["S", "4e", 0.2391, 0.5425, 0.8949], ["S", "4e", 0.2568, 0.0507, 0.8727], ["S", "4e", 0.3775, 0.2474, 0.6541]], "relaxed_in": "r²SCAN+rVV10", "starting_structure": "a calculated one from the Open Quantum Materials Database"}, "ground_state": {"method": "r²SCAN+rVV10", "program": "dft", "energy_above_hull_meV_per_atom": 11, "magnetic_order": "none"}, "notes_on_the_results": {"notes": ["Without the coupling, neither edge is a threefold level that lies clear of the other bands, so no split-off energy is given.", "The remaining notes are on the crystal's structure and ground state.", "The crystal lies 11 meV per atom above another structure of this formula, a measured one (COD 1536859) in space group I4_1/acd."]}, "run_times": {"this_property": ["r²SCAN single point (24 atoms, 18 k-points): 11 s on 4 vCPUs (AMD EPYC).", "r²SCAN single point (24 atoms, 72 k-points): 12 s on 16 vCPUs (AMD EPYC).", "r²SCAN single point with band energies, 2 runs (24 atoms, 18 k-points): 8 s (bands at 11 k-points) and 12 s (bands at 53 k-points) on 16 vCPUs (AMD EPYC).", "r²SCAN+SOC single point with band energies (24 atoms, 18 k-points, with a search for the band edges over many further k-points): 19 s on 16 vCPUs (AMD EPYC).", "Together these used 14 vCPU-minutes."]}}